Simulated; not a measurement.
{"formula": "Li10B14O25Cl2", "space_group": "F23", "property": "Seebeck coefficient against doping and temperature", "of": {"carriers": "electrons"}, "method": {"name": "Boltzmann equation at a constant relaxation time, on r²SCAN's bands with spin–orbit coupling", "program": "The DFT code and BoltzTraP2 26.3.1", "known_error": "In our only tests with gaps over 1 eV in r²SCAN, on three oxides and TiCoSb, whose gaps reach 2.2 eV, it fell short of all 14 measured coefficients, typically by a third."}, "notes": ["BoltzTraP2 interpolated the bands from 18 k-points that symmetry leaves distinct, and misses further points near the edges by about 3 meV.", "Each mass is that of one parabolic band with as many electrons and the same conductivity or Seebeck coefficient.", "While one sign of carrier conducts, the coefficient depends on how the relaxation time changes with energy, and not on its length. The second set of values has scattering in proportion to the density of states, which in doped crystals missed measurements by more, nearly always falling short, and sometimes had the wrong sign.", "The highest power factor is sought among the dopings of 10¹⁷ to 10²¹ per cm³ that give the coefficient the carriers' own sign, and leave the Fermi level within 0.5 eV of the gap.", "Doping only moves the Fermi level in the static crystal's bands, which is crude at 10²¹ per cm³. Phonon drag and polarons are left out, and whether the crystal can be so doped or so heated isn't calculated.", "The remaining notes are on the crystal's structure and ground state.", "The gap in r²SCAN is typically 20 to 30% too narrow, by our tests."], "structure": {"cell": {"a": 12.093}, "sites": [["Li", "16e", 0.1153, 0.1153, 0.1153], ["Li", "24f", 0.2929, 0, 0], ["B", "16e", 0.3309, 0.3309, 0.3309], ["B", "16e", 0.8507, 0.8507, 0.8507], ["B", "24g", 0.5007, 0.25, 0.25], ["O", "4c", 0.25, 0.25, 0.25], ["O", "48h", 0.0677, 0.1507, 0.7719], ["O", "48h", 0.0702, 0.2316, 0.3477], ["Cl", "4a", 0, 0, 0], ["Cl", "4b", 0.5, 0.5, 0.5]], "relaxed_in": "r²SCAN", "starting_structure": "a calculated one from the Materials Project"}, "values": {"net_doping_per_cm3": [1e+18, 1e+19, 1e+20, 1e+21], "seebeck_coefficient_microvolt_per_K": {"300 K": [-549, -352, -167, -21], "600 K": [-631, -433, -237, -44], "900 K": [-666, -467, -269, -62]}, "seebeck_coefficient_with_scattering_by_density_of_states_microvolt_per_K": {"300 K": [-484, -288, -107, 42], "600 K": [-576, -378, -183, 9], "900 K": [-624, -425, -227, -21]}, "conductivity_over_relaxation_time_1e18_per_ohm_m_s": {"300 K": [0.014, 0.14, 1.3, 5.9], "600 K": [0.008, 0.079, 0.73, 3.9], "900 K": [0.0047, 0.047, 0.45, 2.7]}, "fermi_level_above_the_conduction_band_bottom_eV": {"300 K": [-0.1, -0.04, 0.03, 0.15], "600 K": [-0.28, -0.16, -0.04, 0.12], "900 K": [-0.48, -0.3, -0.12, 0.09]}, "conductivity_mass_in_electron_masses": {"300 K": [2.0, 2.0, 2.2, 4.8], "600 K": [3.5, 3.6, 3.8, 7.3], "900 K": [5.9, 6.0, 6.3, 11]}, "seebeck_mass_in_electron_masses": {"300 K": [1.5, 1.5, 1.5, 0.68], "600 K": [1.5, 1.5, 1.4, 0.75], "900 K": [1.3, 1.3, 1.2, 0.7]}, "highest_power_factor_over_relaxation_time_1e10_W_per_m_K2_s": {"300 K": 3.6, "600 K": 4.4, "900 K": 3.7}, "doping_at_that_power_factor_per_cm3": {"300 K": 1e+20, "600 K": 2e+20, "900 K": 2e+20}, "seebeck_coefficient_at_that_power_factor_microvolt_per_K": {"300 K": -162, "600 K": -192, "900 K": -202}, "gap_of_these_bands_eV": 7.06}, "ground_state": {"method": "r²SCAN", "program": "dft", "energy_above_hull_meV_per_atom": 0, "magnetic_order": "none"}, "notes_on_the_results": {"notes": ["The bands have a gap of 7.06 eV, against a gap of 7.06 eV without spin–orbit coupling.", "Within 0.3 eV of their bottom, the conduction bands have minima at Γ (one valley)."]}, "run_times": {"this_property": ["r²SCAN+SOC single point with band energies, 2 runs (51 atoms, 3×3×3 k-mesh): 35 s (bands at 11 k-points) and 67 s (bands at 31 k-points) on 16 vCPUs (Intel Xeon).", "BoltzTraP2, band interpolation and Boltzmann transport (51 atoms, 54 bands, 18 irreducible k-points): 12 s on 4 vCPUs (Intel Xeon).", "BoltzTraP2, band interpolation and search for valleys (51 atoms, 54 bands, 18 irreducible k-points): 3 s on 4 vCPUs (Intel Xeon).", "Together these used 28 vCPU-minutes."]}}